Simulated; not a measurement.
{"series": "A film of a wurtzite-type crystal (0001), 6 cation planes thick, at the polar bulk's lattice, between Ru(0001) electrodes", "what_changes": "the film", "about": "These values are gathered from the members' own records, and the series may have further members that aren't given here. A pair of members is compared in the methods that have both. The methods disagree on it if two put it in opposite orders, each by more than any stated margin, and it's otherwise too close to tell if one is within that margin. Signs are counted likewise. A percentage is null where the mean size is within the margin. Agreement between methods doesn't show that they're right.", "quantities": [{"quantity": "the electron barrier at the top electrode, with the polarisation pointing towards it, with HSE06's band edges, in eV", "methods_and_checks": ["Each is a shorted, periodic stack at 0 K, relaxed in r²SCAN+rVV10 in VASP from one domain, with interfaces that the learned potential PET-MAD proposed. The other methods are single points on that structure. The electrodes are strained onto the film, by amounts and in cells that can differ between members. An alloy is one ordered arrangement. A stack with an electrode of pure Fe, Co or Ni has collinear spin, and any other has no spin, even if it's magnetic. A barrier is the distance from the Fermi level to the film's band edge, extrapolated to its outermost cations along the straight line of the electrostatic potential at its middle's atoms, whose slope is the field. In a polar (001) fluorite that line is fitted with a tail from each face, which falls to 31% a plane, so its field is the one that the middle would have without the faces' distortions. The values with HSE06's edges are r²SCAN+rVV10's, moved by HSE06's shift of the edge in the film's bulk, so for one bulk their changes are r²SCAN+rVV10's own. These ideal interfaces miss our marks against measured ones, which are rough, oxidised and full of defects. Our 52 barriers with HSE06's edges are a mean of 0.6 eV (28%) off, counting three that we couldn't calculate as wholly wrong, and their changes between electrodes 0.47 eV (94%), with 71% of signs right. In GaN the Fermi level always came out too near the valence band, by up to 1.2 eV. In our own tests, HSE06 in the whole stack differed from its edges alone by a mean of 0.15 eV, and by up to 0.7 (25%). An electrode twice as thick moved two stacks' barriers by up to 0.07 eV (3%), and Quantum ESPRESSO matched VASP's PBEsol barriers to a mean of 0.01 eV (under 1%). Faces of nearly the same energy can have very different barriers, and the search can miss a lower one. Between HfO₂, Hf₀.₅Zr₀.₅O₂ and ZrO₂ on one electrode, beyond the usual shift between those films, 30% of the barriers differed by over 0.25 eV (14% of their mean), and the worst by 2.5 eV, which can reverse the change on switching. So such a difference may come from the face that was found, and not from the film or electrode."], "members": [{"member": "AlN", "note": "Its cell has 25 Å², with an electrode strained by up to 1%. It has doubts on the k-mesh.", "HSE06's edges on r²SCAN+rVV10's line-up": 3.29}, {"member": "Al₀.₆₇Sc₀.₃₃N", "note": "Its cell has 83 Å², with an electrode strained by up to 1%. It has doubts on its thinness.", "HSE06's edges on r²SCAN+rVV10's line-up": 2.11}]}, {"quantity": "the electron barrier at the top electrode, with the polarisation pointing towards it, in eV", "methods_and_checks": ["Each is a shorted, periodic stack at 0 K, relaxed in r²SCAN+rVV10 in VASP from one domain, with interfaces that the learned potential PET-MAD proposed. The other methods are single points on that structure. The electrodes are strained onto the film, by amounts and in cells that can differ between members. An alloy is one ordered arrangement. A stack with an electrode of pure Fe, Co or Ni has collinear spin, and any other has no spin, even if it's magnetic. A barrier is the distance from the Fermi level to the film's band edge, extrapolated to its outermost cations along the straight line of the electrostatic potential at its middle's atoms, whose slope is the field. In a polar (001) fluorite that line is fitted with a tail from each face, which falls to 31% a plane, so its field is the one that the middle would have without the faces' distortions. These ideal interfaces miss our marks against measured ones, which are rough, oxidised and full of defects. Our 52 barriers with HSE06's edges are a mean of 0.6 eV (28%) off, counting three that we couldn't calculate as wholly wrong, and their changes between electrodes 0.47 eV (94%), with 71% of signs right. In GaN the Fermi level always came out too near the valence band, by up to 1.2 eV. In our own tests, HSE06 in the whole stack differed from its edges alone by a mean of 0.15 eV, and by up to 0.7 (25%). An electrode twice as thick moved two stacks' barriers by up to 0.07 eV (3%), and Quantum ESPRESSO matched VASP's PBEsol barriers to a mean of 0.01 eV (under 1%). Faces of nearly the same energy can have very different barriers, and the search can miss a lower one. Between HfO₂, Hf₀.₅Zr₀.₅O₂ and ZrO₂ on one electrode, beyond the usual shift between those films, 30% of the barriers differed by over 0.25 eV (14% of their mean), and the worst by 2.5 eV, which can reverse the change on switching. So such a difference may come from the face that was found, and not from the film or electrode."], "members": [{"member": "AlN", "note": "Its cell has 25 Å², with an electrode strained by up to 1%. It has doubts on the k-mesh.", "r²SCAN+rVV10": 3.2, "PBEsol": 2.72, "LDA": 2.8, "RPBE": 2.8, "TASK": 4.02}, {"member": "Al₀.₆₇Sc₀.₃₃N", "note": "Its cell has 83 Å², with an electrode strained by up to 1%. It has doubts on its thinness.", "r²SCAN+rVV10": 1.78, "PBEsol": 1.48, "LDA": 1.43, "RPBE": 1.58, "TASK": 2.18}], "agreement": {"margin": 0.05, "all methods": {"on_each_member's_sign": {"agree": 2, "disagree": 0}, "on_each_pair's_order": {"agree": 1, "disagree": 0}}, "PBEsol against r²SCAN+rVV10": {"on_each_member's_sign": {"agree": 2, "disagree": 0}, "on_each_pair's_order": {"agree": 1, "disagree": 0}, "mean_difference": -0.39, "mean_absolute_difference_as_percent_of_the_mean_size": 15.7, "mean_absolute_difference_in_changes_between_members_as_percent_of_their_mean_size": 12.7}, "LDA against r²SCAN+rVV10": {"on_each_member's_sign": {"agree": 2, "disagree": 0}, "on_each_pair's_order": {"agree": 1, "disagree": 0}, "mean_difference": -0.375, "mean_absolute_difference_as_percent_of_the_mean_size": 15.1, "mean_absolute_difference_in_changes_between_members_as_percent_of_their_mean_size": 3.5}, "RPBE against r²SCAN+rVV10": {"on_each_member's_sign": {"agree": 2, "disagree": 0}, "on_each_pair's_order": {"agree": 1, "disagree": 0}, "mean_difference": -0.3, "mean_absolute_difference_as_percent_of_the_mean_size": 12.0, "mean_absolute_difference_in_changes_between_members_as_percent_of_their_mean_size": 14.1}, "TASK against r²SCAN+rVV10": {"on_each_member's_sign": {"agree": 2, "disagree": 0}, "on_each_pair's_order": {"agree": 1, "disagree": 0}, "mean_difference": 0.61, "mean_absolute_difference_as_percent_of_the_mean_size": 24.5, "mean_absolute_difference_in_changes_between_members_as_percent_of_their_mean_size": 29.6}}}, {"quantity": "the electron barrier at the top electrode, with the polarisation pointing away from it, with HSE06's band edges, in eV", "methods_and_checks": ["Each is a shorted, periodic stack at 0 K, relaxed in r²SCAN+rVV10 in VASP from one domain, with interfaces that the learned potential PET-MAD proposed. The other methods are single points on that structure. The electrodes are strained onto the film, by amounts and in cells that can differ between members. An alloy is one ordered arrangement. A stack with an electrode of pure Fe, Co or Ni has collinear spin, and any other has no spin, even if it's magnetic. A barrier is the distance from the Fermi level to the film's band edge, extrapolated to its outermost cations along the straight line of the electrostatic potential at its middle's atoms, whose slope is the field. In a polar (001) fluorite that line is fitted with a tail from each face, which falls to 31% a plane, so its field is the one that the middle would have without the faces' distortions. The values with HSE06's edges are r²SCAN+rVV10's, moved by HSE06's shift of the edge in the film's bulk, so for one bulk their changes are r²SCAN+rVV10's own. These ideal interfaces miss our marks against measured ones, which are rough, oxidised and full of defects. Our 52 barriers with HSE06's edges are a mean of 0.6 eV (28%) off, counting three that we couldn't calculate as wholly wrong, and their changes between electrodes 0.47 eV (94%), with 71% of signs right. In GaN the Fermi level always came out too near the valence band, by up to 1.2 eV. In our own tests, HSE06 in the whole stack differed from its edges alone by a mean of 0.15 eV, and by up to 0.7 (25%). An electrode twice as thick moved two stacks' barriers by up to 0.07 eV (3%), and Quantum ESPRESSO matched VASP's PBEsol barriers to a mean of 0.01 eV (under 1%). Faces of nearly the same energy can have very different barriers, and the search can miss a lower one. Between HfO₂, Hf₀.₅Zr₀.₅O₂ and ZrO₂ on one electrode, beyond the usual shift between those films, 30% of the barriers differed by over 0.25 eV (14% of their mean), and the worst by 2.5 eV, which can reverse the change on switching. So such a difference may come from the face that was found, and not from the film or electrode."], "members": [{"member": "AlN", "note": "Its cell has 25 Å², with an electrode strained by up to 1%. It has doubts on the k-mesh.", "HSE06's edges on r²SCAN+rVV10's line-up": 3.14}, {"member": "Al₀.₆₇Sc₀.₃₃N", "note": "Its cell has 83 Å², with an electrode strained by up to 1%. It has doubts on its thinness.", "HSE06's edges on r²SCAN+rVV10's line-up": 1.61}]}, {"quantity": "the electron barrier at the top electrode, with the polarisation pointing away from it, in eV", "methods_and_checks": ["Each is a shorted, periodic stack at 0 K, relaxed in r²SCAN+rVV10 in VASP from one domain, with interfaces that the learned potential PET-MAD proposed. The other methods are single points on that structure. The electrodes are strained onto the film, by amounts and in cells that can differ between members. An alloy is one ordered arrangement. A stack with an electrode of pure Fe, Co or Ni has collinear spin, and any other has no spin, even if it's magnetic. A barrier is the distance from the Fermi level to the film's band edge, extrapolated to its outermost cations along the straight line of the electrostatic potential at its middle's atoms, whose slope is the field. In a polar (001) fluorite that line is fitted with a tail from each face, which falls to 31% a plane, so its field is the one that the middle would have without the faces' distortions. These ideal interfaces miss our marks against measured ones, which are rough, oxidised and full of defects. Our 52 barriers with HSE06's edges are a mean of 0.6 eV (28%) off, counting three that we couldn't calculate as wholly wrong, and their changes between electrodes 0.47 eV (94%), with 71% of signs right. In GaN the Fermi level always came out too near the valence band, by up to 1.2 eV. In our own tests, HSE06 in the whole stack differed from its edges alone by a mean of 0.15 eV, and by up to 0.7 (25%). An electrode twice as thick moved two stacks' barriers by up to 0.07 eV (3%), and Quantum ESPRESSO matched VASP's PBEsol barriers to a mean of 0.01 eV (under 1%). Faces of nearly the same energy can have very different barriers, and the search can miss a lower one. Between HfO₂, Hf₀.₅Zr₀.₅O₂ and ZrO₂ on one electrode, beyond the usual shift between those films, 30% of the barriers differed by over 0.25 eV (14% of their mean), and the worst by 2.5 eV, which can reverse the change on switching. So such a difference may come from the face that was found, and not from the film or electrode."], "members": [{"member": "AlN", "note": "Its cell has 25 Å², with an electrode strained by up to 1%. It has doubts on the k-mesh.", "r²SCAN+rVV10": 3.05, "PBEsol": 2.53, "LDA": 2.64, "RPBE": 2.62, "TASK": 3.9}, {"member": "Al₀.₆₇Sc₀.₃₃N", "note": "Its cell has 83 Å², with an electrode strained by up to 1%. It has doubts on its thinness.", "r²SCAN+rVV10": 1.28, "PBEsol": 0.99, "LDA": 0.96, "RPBE": 1.1, "TASK": 1.67}], "agreement": {"margin": 0.05, "all methods": {"on_each_member's_sign": {"agree": 2, "disagree": 0}, "on_each_pair's_order": {"agree": 1, "disagree": 0}}, "PBEsol against r²SCAN+rVV10": {"on_each_member's_sign": {"agree": 2, "disagree": 0}, "on_each_pair's_order": {"agree": 1, "disagree": 0}, "mean_difference": -0.405, "mean_absolute_difference_as_percent_of_the_mean_size": 18.7, "mean_absolute_difference_in_changes_between_members_as_percent_of_their_mean_size": 13.0}, "LDA against r²SCAN+rVV10": {"on_each_member's_sign": {"agree": 2, "disagree": 0}, "on_each_pair's_order": {"agree": 1, "disagree": 0}, "mean_difference": -0.365, "mean_absolute_difference_as_percent_of_the_mean_size": 16.9, "mean_absolute_difference_in_changes_between_members_as_percent_of_their_mean_size": 5.1}, "RPBE against r²SCAN+rVV10": {"on_each_member's_sign": {"agree": 2, "disagree": 0}, "on_each_pair's_order": {"agree": 1, "disagree": 0}, "mean_difference": -0.305, "mean_absolute_difference_as_percent_of_the_mean_size": 14.1, "mean_absolute_difference_in_changes_between_members_as_percent_of_their_mean_size": 14.1}, "TASK against r²SCAN+rVV10": {"on_each_member's_sign": {"agree": 2, "disagree": 0}, "on_each_pair's_order": {"agree": 1, "disagree": 0}, "mean_difference": 0.62, "mean_absolute_difference_as_percent_of_the_mean_size": 28.6, "mean_absolute_difference_in_changes_between_members_as_percent_of_their_mean_size": 26.0}}}, {"quantity": "the upward polarisation in the film's middle, as a share of the bulk's at the same strain, after relaxing from the upward state", "methods_and_checks": ["Each is a shorted, periodic stack at 0 K, relaxed in r²SCAN+rVV10 in VASP from one domain, with interfaces that the learned potential PET-MAD proposed. The other methods are single points on that structure. The electrodes are strained onto the film, by amounts and in cells that can differ between members. An alloy is one ordered arrangement. A stack with an electrode of pure Fe, Co or Ni has collinear spin, and any other has no spin, even if it's magnetic. The barriers' changes on switching also miss our mark. Eight are a mean of 0.7 eV (130%) from measured ones, which is worse than guessing no change. SrRuO₃'s screening length on BaTiO₃ is 2.1 and 3.4 times two measured ones. An electrode twice as thick moved two stacks' changes by 0.05 eV (14 and 10%). Faces of nearly the same energy can have very different barriers, and the search can miss a lower one. Between HfO₂, Hf₀.₅Zr₀.₅O₂ and ZrO₂ on one electrode, beyond the usual shift between those films, 30% of the barriers differed by over 0.25 eV (14% of their mean), and the worst by 2.5 eV, which can reverse the change on switching. So such a difference may come from the face that was found, and not from the film or electrode."], "members": [{"member": "AlN", "note": "Its cell has 25 Å², with an electrode strained by up to 1%. It has doubts on the k-mesh.", "r²SCAN+rVV10": 1.0}, {"member": "Al₀.₆₇Sc₀.₃₃N", "note": "Its cell has 83 Å², with an electrode strained by up to 1%. It has doubts on its thinness.", "r²SCAN+rVV10": 1.02}]}, {"quantity": "the top electrode's electron barrier with the polarisation pointing away from it, less that with it pointing towards it, in eV", "methods_and_checks": ["Each is a shorted, periodic stack at 0 K, relaxed in r²SCAN+rVV10 in VASP from one domain, with interfaces that the learned potential PET-MAD proposed. The other methods are single points on that structure. The electrodes are strained onto the film, by amounts and in cells that can differ between members. An alloy is one ordered arrangement. A stack with an electrode of pure Fe, Co or Ni has collinear spin, and any other has no spin, even if it's magnetic. A barrier is the distance from the Fermi level to the film's band edge, extrapolated to its outermost cations along the straight line of the electrostatic potential at its middle's atoms, whose slope is the field. In a polar (001) fluorite that line is fitted with a tail from each face, which falls to 31% a plane, so its field is the one that the middle would have without the faces' distortions. A cubic electrode on a perovskite starts from one registry in both polarities, and otherwise each polarity has its own lowest interfaces. A change in their bonding can outweigh the imperfect screening, and reverse the sign. The barriers' changes on switching also miss our mark. Eight are a mean of 0.7 eV (130%) from measured ones, which is worse than guessing no change. SrRuO₃'s screening length on BaTiO₃ is 2.1 and 3.4 times two measured ones. An electrode twice as thick moved two stacks' changes by 0.05 eV (14 and 10%). Faces of nearly the same energy can have very different barriers, and the search can miss a lower one. Between HfO₂, Hf₀.₅Zr₀.₅O₂ and ZrO₂ on one electrode, beyond the usual shift between those films, 30% of the barriers differed by over 0.25 eV (14% of their mean), and the worst by 2.5 eV, which can reverse the change on switching. So such a difference may come from the face that was found, and not from the film or electrode."]}, {"quantity": "the top electrode's effective screening length, in Å", "methods_and_checks": ["Each is a shorted, periodic stack at 0 K, relaxed in r²SCAN+rVV10 in VASP from one domain, with interfaces that the learned potential PET-MAD proposed. The other methods are single points on that structure. The electrodes are strained onto the film, by amounts and in cells that can differ between members. An alloy is one ordered arrangement. A stack with an electrode of pure Fe, Co or Ni has collinear spin, and any other has no spin, even if it's magnetic. A barrier is the distance from the Fermi level to the film's band edge, extrapolated to its outermost cations along the straight line of the electrostatic potential at its middle's atoms, whose slope is the field. In a polar (001) fluorite that line is fitted with a tail from each face, which falls to 31% a plane, so its field is the one that the middle would have without the faces' distortions. The effective screening length is ε₀ times the barrier's change on switching, over the displacement field's. A cubic electrode on a perovskite starts from one registry in both polarities, and otherwise each polarity has its own lowest interfaces. A change in their bonding can outweigh the imperfect screening, and reverse the sign. The barriers' changes on switching also miss our mark. Eight are a mean of 0.7 eV (130%) from measured ones, which is worse than guessing no change. SrRuO₃'s screening length on BaTiO₃ is 2.1 and 3.4 times two measured ones. An electrode twice as thick moved two stacks' changes by 0.05 eV (14 and 10%). Faces of nearly the same energy can have very different barriers, and the search can miss a lower one. Between HfO₂, Hf₀.₅Zr₀.₅O₂ and ZrO₂ on one electrode, beyond the usual shift between those films, 30% of the barriers differed by over 0.25 eV (14% of their mean), and the worst by 2.5 eV, which can reverse the change on switching. So such a difference may come from the face that was found, and not from the film or electrode."]}, {"quantity": "the field along the polarisation, in MV/cm", "methods_and_checks": ["Each is a shorted, periodic stack at 0 K, relaxed in r²SCAN+rVV10 in VASP from one domain, with interfaces that the learned potential PET-MAD proposed. The other methods are single points on that structure. The electrodes are strained onto the film, by amounts and in cells that can differ between members. An alloy is one ordered arrangement. A stack with an electrode of pure Fe, Co or Ni has collinear spin, and any other has no spin, even if it's magnetic. A barrier is the distance from the Fermi level to the film's band edge, extrapolated to its outermost cations along the straight line of the electrostatic potential at its middle's atoms, whose slope is the field. In a polar (001) fluorite that line is fitted with a tail from each face, which falls to 31% a plane, so its field is the one that the middle would have without the faces' distortions. A cubic electrode on a perovskite starts from one registry in both polarities, and otherwise each polarity has its own lowest interfaces. A change in their bonding can outweigh the imperfect screening, and reverse the sign. The barriers' changes on switching also miss our mark. Eight are a mean of 0.7 eV (130%) from measured ones, which is worse than guessing no change. SrRuO₃'s screening length on BaTiO₃ is 2.1 and 3.4 times two measured ones. An electrode twice as thick moved two stacks' changes by 0.05 eV (14 and 10%). Faces of nearly the same energy can have very different barriers, and the search can miss a lower one. Between HfO₂, Hf₀.₅Zr₀.₅O₂ and ZrO₂ on one electrode, beyond the usual shift between those films, 30% of the barriers differed by over 0.25 eV (14% of their mean), and the worst by 2.5 eV, which can reverse the change on switching. So such a difference may come from the face that was found, and not from the film or electrode."]}]}